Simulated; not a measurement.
{"formula": "Cu2TiS4", "space_group": "Imma", "property": "surface energy and work function", "of": {"face": "(0 1 1)", "termination": "half a plane of Cu, with Cu at 0.87 Å and S at 1.39 Å beneath it as cut"}, "method": {"name": "r²SCAN on a slab", "program": "dft", "known_error": "In our r²SCAN tests, work functions were 0.2 eV too low on average and up to 0.7 (37 faces of 16 crystals), and five elements' mean surface energies within 21% of measurement; compounds' are untested."}, "notes": ["The surface stress is rough: in our test on one face of a metal, it went from 0.8 to 1.9 N/m with the mesh and the thickness.", "The cut leaves half of one plane on each side, and a face that ends in a whole plane can have very different values.", "The cut breaks 11.7 Cu–S (2.27 to 2.90 Å) bonds per nm², for the two new faces together.", "The slab is bare and stoichiometric. A learned potential (PET-OMat) chose its cut and starting positions, from which r²SCAN relaxed it. A reconstruction may have been missed, and no other thickness was tried.", "The remaining notes are on the crystal's structure and ground state.", "r²SCAN puts Cu's and Ag's filled d levels too high, so such a compound's gap is typically 0.6 to 1.1 eV too narrow, and can close."], "structure": {"cell": {"a": 6.658, "b": 6.868, "c": 10.884}, "sites": [["Cu", "4a", 0, 0, 0], ["Cu", "4e", 0, 0.25, 0.6007], ["Ti", "4c", 0.25, 0.25, 0.25], ["S", "8h", 0, 0.0055, 0.2667], ["S", "8i", 0.2227, 0.25, 0.0186]], "relaxed_in": "r²SCAN", "starting_structure": "a calculated one from the Alexandria database", "slab": {"atoms": 56, "thickness_A": 11.6, "surface_cell": {"a": 7.25, "b": 11.88, "gamma": 84.6}}}, "values": {"surface_energy_J_per_m2": 0.5, "work_function_eV": 5.71, "tensile_surface_stress_averaged_over_directions_N_per_m": -0.4, "outer_atoms_move_out_from_slab_middle_A": {"Cu": -0.75}}, "ground_state": {"method": "r²SCAN", "program": "dft", "energy_above_hull_meV_per_atom": 46, "magnetic_order": "none"}, "notes_on_the_results": {"notes": ["Relaxing forms new Cu–S bonds of 2.16 Å in place of severed ones.", "Another cut of this face gives 0.49 J/m²."]}, "run_times": {"this_property": ["The learned potential PET-OMat, first guess at the structure, which DFT may not use (14 atoms): 18 s on 4 vCPUs (AMD EPYC).", "The learned potential PET-OMat, screening and relaxations of candidate slabs, 3 runs (at most 112 atoms): from 2.1 min (1 face) to 14 min (12 faces) on 16 vCPUs (AMD EPYC), summing to 18 min.", "r²SCAN relaxation in a fixed cell (28 atoms, 36 k-points, cell with vacuum, 5 steps): 2.1 min on 4 vCPUs (Intel Xeon 6975P-C).", "r²SCAN relaxation in a fixed cell, 4 runs (56 atoms, cell with vacuum): from 83 s (18 k-points, 6 steps) to 2.9 min (20 k-points, 6 steps) on 16 vCPUs, summing to 8.5 min.", "r²SCAN single point, 3 runs: from 2.3 min (14 atoms, 864 k-points) to 7.2 min (28 atoms, 72 k-points, cell with vacuum) on 4 vCPUs, summing to 16 min.", "r²SCAN single point (28 atoms, 480 k-points): 6 s on one H100 GPU.", "r²SCAN single point, 6 runs: from 1.8 min (56 atoms, 45 k-points, cell with vacuum) to 5.0 min (28 atoms, 480 k-points) on 16 vCPUs (Intel Xeon), summing to 17 min.", "Together these used 13 vCPU-hours and 6 s of an H100.", "These runs were for 5 cuts of its faces together."]}}